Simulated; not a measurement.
{"formula": "SrAu2(SO4)4", "space_group": "C2/c", "property": "surface energy and band edges", "of": {"face": "(0 2 1)", "terminations": ["O (out of SO), with O (out of 4 O) at 0.17 Å and S at 1.50 Å beneath it as cut", "O, with O at 0.29 Å, O at 0.58 Å, 3 O (out of 4 O) at 0.69 Å, S (out of SO) at 0.90 Å and SO at 1.07 Å beneath it as cut"]}, "method": {"name": "r²SCAN on a slab", "program": "dft"}, "notes": ["The cut isn't flat, but goes round some atoms.", "The slab's two sides differ, so its energy and stress are their means, and any pair of numbers is in the order of the terminations.", "The slab is bare and stoichiometric. A learned potential (PET-OMat) chose its cut.", "The values leave out spin–orbit coupling.", "The remaining notes are on the crystal's structure and ground state.", "In our tests on compounds of Rh, Ir, Pd, Pt or Au with oxygen or a halogen, the gap in r²SCAN was typically 30 to 50% narrower than HSE06's, which may itself be too wide."], "caution": "Some of these results are doubtful; see the notes after them.", "structure": {"cell": {"a": 9.8, "b": 15.754, "c": 10.566, "beta": 115.29}, "sites": [["Sr", "4e", 0, 0.371, 0.25], ["Au", "4a", 0, 0, 0], ["Au", "4c", 0.25, 0.25, 0], ["S", "8f", 0.0672, 0.1948, 0.5337], ["S", "8f", 0.2056, 0.4436, 1.005], ["O", "8f", 0.0068, 0.1186, 0.4348], ["O", "8f", 0.0365, 0.2116, 0.8944], ["O", "8f", 0.0584, 0.2643, 0.4418], ["O", "8f", 0.1267, 0.0386, 0.9037], ["O", "8f", 0.1404, 0.428, 0.1013], ["O", "8f", 0.1439, 0.4886, 0.4053], ["O", "8f", 0.1928, 0.3653, 0.9143], ["O", "8f", 0.2119, 0.1768, 0.6465]], "relaxed_in": "r²SCAN", "starting_structure": "a calculated one from the Materials Project", "slab": {"atoms": 138, "thickness_A": 18.2, "surface_cell": {"a": 9.8, "b": 12.39, "gamma": 88.2}}}, "values": {"mean_surface_energy_J_per_m2": null, "ionisation_energy_eV": null, "electron_affinity_eV": null}, "ground_state": {"method": "r²SCAN", "program": "dft", "energy_above_hull_meV_per_atom": 0, "magnetic_order": "none"}, "notes_on_the_results": {"notes": ["As cut, the slab has an electric field inside, from a polar cut or from charge that passes between its sides, and it wasn't relaxed. Another termination of this face needn't have one. Such a field tilts a slab's levels, and makes its energy depend on its thickness. So its figures are unreliable, and none is given as a value.", "The cut breaks 3.3 Au–O (2.00 Å) and 3.3 Sr–O (2.48 to 2.66 Å) bonds per nm², for the two new faces together."], "on_the_method": {"known_error": "None applies, since it gives no value."}}, "run_times": {"this_property": ["The learned potential PET-OMat, first guess at the structure, which DFT may not use (46 atoms): 22 s on 4 vCPUs (AMD EPYC).", "The learned potential PET-OMat, screening and relaxations of candidate slabs, 8 runs: from 8 s (at most 128 atoms) to 15 min (at most 200 atoms, 8 faces) on 16 vCPUs, summing to 51 min.", "r²SCAN single point, 28 runs: from 15 s (46 atoms, 3×3×3 k-mesh) to 12 min (184 atoms, 24 k-points, cell with vacuum) on 16 vCPUs (AMD EPYC), summing to 95 min.", "r²SCAN single point (230 atoms, 24 k-points, cell with vacuum): 8.7 min on 32 vCPUs (AMD EPYC).", "r²SCAN relaxation in a fixed cell, 2 runs (cell with vacuum): 3.2 min (92 atoms, 4 k-points, 11 steps) and 13 min (138 atoms, 6 k-points, 23 steps) on 16 vCPUs (AMD EPYC).", "r²SCAN single point with band energies, 3 runs: from 12 s (46 atoms, 20 k-points, bands at 1 k-point) to 6.4 min (138 atoms, 9 k-points, bands at 14 k-points, cell with vacuum) on 16 vCPUs (AMD EPYC), summing to 6.8 min.", "HSE06 single point with band energies (46 atoms, 20 k-points, bands at 1 k-point): 35 s on 32 vCPUs (AMD EPYC).", "Together these used 50 vCPU-hours.", "These runs were for 7 cuts of its faces together."]}}